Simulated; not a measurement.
{"formula": "ZrTa2Mn3", "space_group": "P4/mmm", "property": "magnetic ground state among collinear orders", "method": {"name": "r²SCAN", "program": "dft", "known_error": "On metals of V to Ni other than oxides and halides in our tests, it told rightly whether a magnet has a net moment or is an antiferromagnet in 82 of 96, made strong magnets' net moments 14% too large on average, and gave moments to 13 of 22 that have no magnetic order. Its competing phases and elements may have used any of our builds. Put on one zero, their energies agreed within 0.13 meV per atom in nine of ten, but about one magnetic run in fifty ended in another state."}, "notes": ["The moments are spins alone, and a site's is that within a sphere whose radius is about 0.4 of its atom's shortest bond.", "A label such as Mn1 counts that element's sites, in the structure's order.", "The values with spin–orbit coupling rest on a further run, with no atom moved and the spins started along c. All the others leave it out.", "Moments that are too large can reverse the polarisation's sign, as they do in iron.", "In our tests r²SCAN made most magnetic metals' net moments too large, a few by over half. A weak moment can be several times too large, and even a large one may not be real."], "caution": "Some of these results are doubtful; see the notes after them.", "values": {"magnetic_order": "ferromagnetic", "kind_of_order_is_decided_in_this_method": false, "net_moment_μB_per_formula_unit": 0.38, "magnetisation_T": 0.051, "site_moments_μB": {"Zr": -0.08, "Ta": -0.09, "Mn1": 0.26, "Mn2": 0.28}, "spin_polarisation_at_fermi_level_percent": -57, "with_spin_orbit": {"sizes_of_spin_moments_μB": {"Mn": 0.29}, "net_spin_moment_μB_per_formula_unit": 0.42}, "without_it_on_the_same_k_points": {"sizes_of_spin_moments_μB": {"Mn": 0.28}, "net_spin_moment_μB_per_formula_unit": 0.38}, "list_of_orders": [{"order": "parallel spins", "energy_meV_per_magnetic_atom": -3.5}, {"order": "spins opposed in all of the Mn2–Mn2 pairs at 3.33 Å (0.2 μB on only 1/3 of the Mn)", "energy_meV_per_magnetic_atom": -0.5}, {"order": "no moments", "energy_meV_per_magnetic_atom": 0}]}, "structure": {"cell": {"a": 3.079, "c": 9.31}, "sites": [["Zr", "1a", 0, 0, 0], ["Ta", "2g", 0, 0, 0.336], ["Mn", "1d", 0.5, 0.5, 0.5], ["Mn", "2h", 0.5, 0.5, 0.1796]], "relaxed_in": "r²SCAN", "starting_structure": "a calculated one from the Alexandria database"}, "ground_state": {"method": "r²SCAN", "program": "dft", "energy_above_hull_meV_per_atom": 102}, "notes_on_the_results": {"notes": ["By their coarse meshes of k-points, the list's energies can be several meV off.", "The polarisation is averaged over about 0.1 eV, and is negative since it favours the minority spin.", "The magnetic order is undecided, since the lowest states are too close to rank with confidence. One of them has opposed spins and no net moment, and the values are for another. DFT often gives a metal weak moments that the real one lacks, so this one's may not be real.", "This is the lowest state found from 19 collinear starts. The list's distances and energies, per Mn, are from rougher runs with fewer k-points, on the structure relaxed from parallel spins. With the two compared states relaxed and with the full k-points, the best other state lies 3.0 meV per Mn higher."]}}